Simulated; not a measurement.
{"material": "amorphous SiO₂/largely crystalline HfO₂ with an oxide layer of 75% Sr and 25% Li", "family": "dipole layers between amorphous silica and largely crystalline hafnia", "design": {"dopant": "Sr", "codopant": "Li", "share": 25}, "added_cations_1e14_per_cm2": {"Li": 1.81, "Sr": 5.44}, "method": "Learned potentials made this structure. NEP89 quenched the two films, and PET-MAD relaxed them, and then, with every mass set to 25 u, melted the middle of the stack at 5000 K, held it at 3200 K for 4.5 ps, cooled it to 1400 K in 9 ps and then to 100 K, and relaxed it. r²SCAN at 500 eV (PAW, Γ point, dipole correction) then relaxed it for up to 12 steps, towards 0.12 eV/Å. Atoms tagged 0 stayed where the potentials put them, and those tagged 2 moved as one body. The undoped stacks' and crystalline oxides' values were calculated beforehand in the DFT code, with the same PAW files. A threshold shift is the vacuum step of a blank, which is the same stack with a layer of HfO₂, less this stack's.", "check_against_measurements": "This method missed its check: for six elements, differences between mean shifts were 0.32 V off, where 0.25 was allowed and predicting no change gives 0.44. That supports a large change's direction, and not its size. The other quantities are unchecked. No measured shift was compared for Li. Measured with Sr alone, in other stacks: the most negative of five caps of unknown dose (Kirsch et al., Applied Physics Letters, 2008), whose shifts were 0.25 to 0.6 V in size (Sivasubramani et al., VLSI Symposium 2007).", "limits": "There is no silicon channel, gate metal or fixed charge, and the layer was put at the interface by hand. The potentials have no explicit long-range electrostatics. PET-MAD's energies favour large dipoles more than r²SCAN's do, so it probably exaggerates differences between layers. The slab's free faces can set its gap. The melt's height is fixed by an assumed volume for each oxide, which the added thickness mostly repeats.", "note": "This is one small glass. Its step scatters from glass to glass by 0.6 to 1.2 V, depending on the layer, so only the mean of many is a prediction. A state's shares are as the DFT code divides it among the atoms, and another division would give other shares.", "zero_of_the_shifts": "The blank only adds HfO₂ to HfO₂, which should shift nothing, yet its vacuum step lies 0.26 ± 0.05 V from that of the stack with no layer, for an unknown cause. So the zero of these shifts is unsure by about that much, and those from the blank were mostly more negative than the measured ones.", "threshold_shift_of_all_cells_V": {"mean": -1.219, "standard_error": 0.075, "cells": 128, "mean_from_the_stack_with_no_layer": -0.954}, "r2SCAN": {"vacuum_step_hafnia_less_silica_eV": -1.017, "slab_gap_eV": 3.686, "highest_filled_state_shares": {"Si": 0.03, "O": 0.95, "Hf": 0.0, "Sr": 0.02, "Li": 0.0}, "lowest_empty_state_shares": {"Si": 0.0, "O": 0.42, "Hf": 0.56, "Sr": 0.0, "Li": 0.01}, "threshold_shift_V": -0.849, "largest_force_left_eV_per_angstrom": 0.089, "dopants": {"Li": {"effective_coordination_number": 2.87, "oxygen_bond_angstrom": 1.933, "share_of_its_oxygens_on_Si": 0.33, "share_of_its_oxygens_on_Hf": 0.83}, "Sr": {"effective_coordination_number": 5.39, "oxygen_bond_angstrom": 2.51, "share_of_its_oxygens_on_Si": 0.88, "share_of_its_oxygens_on_Hf": 0.32}}, "Si_O_Si_bridges": 39, "oxygens_on_one_Si": 18, "O_O_bonds": 0}, "structure_from_the_learned_potentials": {"cell_angstrom": [10.5, 10.5, 29.0], "elements": "Si O O O O Si O Si O O O O O O O O Si O O O O Si Si O Si Si Si Si O O O O O O O O O Si O O O Si Si O O O Si O Si Si Si Si O O Si O O O O O O O Si Si O O Si Si O Si O O O O O O O Hf O O O O O O Hf Hf Hf Hf Hf Hf Hf O O Hf Hf Hf Hf Hf Hf Hf Hf Hf Hf O O O O O Hf O O O Hf O O Hf O O O O O O O O O O O O O Hf O O Hf O O O O O Hf O O O O O O Sr Sr O O O Li O O Sr Li Sr Sr O Sr", "tags": "000001100110010111111111100010001000000110111110011101001001010011111110221112121112121112222121111112212212211121221112221222122211222211122112111111111111111", "positions_angstrom": [[9.438, 1.567, 7.614], [3.667, 6.087, 7.773], [10.252, 8.343, 5.993], [7.912, 2.169, 7.766], [0.241, 3.894, 8.895], [7.718, 3.967, 11.605], [1.411, 6.659, 16.235], [0.986, 3.529, 7.521], [6.335, 0.138, 7.528], [5.959, 7.64, 12.301], [6.142, 3.947, 11.619], [3.45, 8.221, 9.296], [4.907, 9.695, 5.636], [1.569, 2.387, 10.809], [9.073, 8.654, 8.492], [2.838, 4.291, 12.216], [1.59, 1.734, 14.237], [5.9, 0.535, 12.139], [8.431, 4.104, 10.138], [6.527, 2.001, 14.213], [0.32, 4.71, 11.263], [6.215, 7.852, 10.758], [6.687, 5.869, 15.8], [8.117, 5.242, 15.484], [9.869, 4.799, 9.906], [6.342, 1.71, 7.883], [2.511, 9.424, 8.706], [1.383, 8.343, 6.196], [8.26, 0.109, 13.134], [2.467, 2.821, 7.644], [5.47, 8.047, 7.576], [5.261, 2.635, 7.067], [8.455, 2.452, 12.05], [9.355, 0.16, 6.833], [1.267, 4.969, 6.847], [10.402, 2.577, 6.758], [9.43, 6.233, 9.233], [3.481, 10.419, 6.048], [10.253, 1.352, 9.007], [1.825, 10.363, 9.876], [5.42, 6.733, 9.831], [2.72, 5.62, 6.526], [7.029, 8.996, 15.895], [0.435, 0.555, 14.234], [5.877, 1.52, 9.505], [5.807, 9.343, 10.166], [1.413, 3.66, 11.913], [7.583, 8.795, 6.248], [6.082, 9.27, 6.713], [6.332, 0.322, 10.539], [6.728, 0.55, 13.645], [9.271, 7.743, 9.829], [2.229, 6.995, 5.763], [10.354, 0.591, 11.473], [9.071, 9.065, 6.904], [2.196, 9.582, 5.478], [0.854, 2.99, 13.353], [1.453, 8.596, 7.802], [3.56, 4.339, 5.86], [7.81, 7.689, 10.577], [3.37, 10.364, 7.688], [10.273, 8.148, 10.998], [4.518, 7.212, 8.585], [3.714, 2.834, 6.547], [7.959, 0.328, 10.523], [0.002, 8.187, 14.551], [8.786, 0.903, 11.787], [1.519, 7.816, 15.066], [1.888, 2.157, 15.798], [0.779, 1.116, 10.216], [8.359, 4.972, 12.672], [3.457, 1.497, 5.617], [0.184, 9.858, 21.496], [3.688, 2.084, 21.704], [2.003, 3.458, 19.787], [1.968, 8.7, 19.829], [5.524, 8.688, 19.863], [7.186, 0.612, 23.085], [5.37, 3.438, 19.835], [7.182, 9.858, 21.498], [5.306, 5.314, 15.228], [3.746, 6.231, 17.818], [0.152, 3.322, 17.893], [5.434, 7.019, 23.516], [7.267, 4.839, 19.317], [3.686, 0.611, 23.083], [8.829, 2.103, 17.941], [7.223, 10.034, 19.356], [2.028, 7.585, 17.988], [1.935, 8.45, 21.98], [8.935, 3.203, 22.0], [8.933, 4.577, 23.469], [1.936, 1.762, 23.52], [10.358, 10.225, 15.933], [5.435, 8.449, 21.98], [0.158, 9.939, 19.367], [1.956, 2.144, 17.895], [5.444, 2.137, 18.272], [5.313, 7.409, 18.32], [3.64, 4.799, 19.368], [3.638, 10.181, 19.419], [7.184, 5.869, 23.095], [3.684, 5.869, 23.094], [9.04, 5.788, 18.955], [8.934, 7.018, 23.515], [5.433, 9.823, 23.447], [2.82, 1.108, 13.444], [1.933, 4.577, 23.469], [5.436, 3.201, 22.001], [1.959, 0.774, 19.534], [5.484, 5.94, 19.696], [0.228, 8.578, 17.869], [0.184, 5.868, 23.093], [8.832, 8.787, 19.839], [3.683, 4.609, 21.515], [0.186, 0.612, 23.083], [6.501, 8.926, 17.451], [5.406, 0.728, 19.72], [6.874, 7.477, 15.282], [0.184, 4.61, 21.514], [5.434, 4.577, 23.469], [7.185, 4.611, 21.514], [1.883, 9.198, 15.918], [0.185, 2.087, 21.705], [8.938, 9.822, 23.448], [1.934, 7.018, 23.514], [3.739, 3.519, 17.784], [3.685, 7.332, 21.698], [0.184, 7.332, 21.697], [8.935, 8.448, 21.98], [6.696, 6.123, 17.462], [8.868, 3.431, 19.89], [1.937, 3.201, 22.0], [8.936, 1.761, 23.522], [7.184, 7.332, 21.697], [7.187, 2.087, 21.706], [3.788, 0.97, 17.702], [0.474, 0.639, 17.651], [0.118, 4.619, 19.434], [5.438, 1.761, 23.522], [1.936, 9.824, 23.448], [1.658, 5.952, 19.161], [9.0, 0.72, 19.398], [3.68, 9.857, 21.495], [6.29, 9.937, 14.787], [1.377, 9.322, 12.474], [8.782, 3.214, 14.426], [7.047, 0.948, 17.844], [3.728, 8.769, 17.904], [2.521, 7.548, 13.851], [3.917, 4.899, 16.407], [7.166, 3.43, 17.875], [9.169, 1.468, 16.116], [4.579, 2.599, 12.683], [3.458, 10.134, 16.288], [9.352, 6.897, 16.805], [8.482, 7.28, 13.028], [8.598, 9.255, 16.05], [4.316, 6.088, 13.025]]}, "structure_after_r2SCAN": {"cell_angstrom": [10.5, 10.5, 29.0], "elements": "Si O O O O Si O Si O O O O O O O O Si O O O O Si Si O Si Si Si Si O O O O O O O O O Si O O O Si Si O O O Si O Si Si Si Si O O Si O O O O O O O Si Si O O Si Si O Si O O O O O O O Hf O O O O O O Hf Hf Hf Hf Hf Hf Hf O O Hf Hf Hf Hf Hf Hf Hf Hf Hf Hf O O O O O Hf O O O Hf O O Hf O O O O O O O O O O O O O Hf O O Hf O O O O O Hf O O O O O O Sr Sr O O O Li O O Sr Li Sr Sr O Sr", "tags": "000001100110010111111111100010001000000110111110011101001001010011111110221112121112121112222121111112212212211121221112221222122211222211122112111111111111111", "positions_angstrom": [[9.438, 1.567, 7.614], [3.667, 6.087, 7.773], [10.252, 8.343, 5.993], [7.912, 2.169, 7.766], [0.241, 3.894, 8.895], [7.638, 3.916, 11.494], [1.121, 6.515, 16.029], [0.986, 3.529, 7.521], [6.335, 0.138, 7.528], [5.9, 7.68, 12.258], [6.064, 3.899, 11.494], [3.45, 8.221, 9.296], [4.907, 9.695, 5.636], [1.54, 2.373, 10.784], [9.073, 8.654, 8.492], [2.762, 4.267, 12.186], [1.452, 1.667, 14.124], [5.812, 0.479, 12.044], [8.39, 4.073, 10.046], [6.401, 1.939, 14.113], [0.254, 4.698, 11.244], [6.184, 7.848, 10.718], [6.435, 5.722, 15.614], [7.887, 5.141, 15.318], [9.828, 4.785, 9.878], [6.342, 1.71, 7.883], [2.511, 9.424, 8.706], [1.383, 8.343, 6.196], [8.157, 0.065, 13.064], [2.467, 2.821, 7.644], [5.47, 8.047, 7.576], [5.261, 2.635, 7.067], [8.365, 2.401, 11.945], [9.355, 0.16, 6.833], [1.267, 4.969, 6.847], [10.402, 2.577, 6.758], [9.43, 6.233, 9.233], [3.481, 10.419, 6.048], [10.253, 1.352, 9.007], [1.817, 10.354, 9.876], [5.395, 6.699, 9.827], [2.72, 5.62, 6.526], [6.782, 8.847, 15.713], [0.305, 0.49, 14.105], [5.846, 1.517, 9.482], [5.779, 9.312, 10.075], [1.34, 3.639, 11.875], [7.583, 8.795, 6.248], [6.082, 9.27, 6.713], [6.293, 0.285, 10.468], [6.612, 0.488, 13.55], [9.244, 7.737, 9.817], [2.229, 6.995, 5.763], [10.298, 0.568, 11.439], [9.071, 9.065, 6.904], [2.196, 9.582, 5.478], [0.738, 2.946, 13.27], [1.453, 8.596, 7.802], [3.56, 4.339, 5.86], [7.772, 7.664, 10.533], [3.37, 10.364, 7.688], [10.226, 8.15, 10.99], [4.518, 7.212, 8.585], [3.714, 2.834, 6.547], [7.918, 0.262, 10.456], [-0.194, 8.133, 14.359], [8.722, 0.853, 11.726], [1.296, 7.686, 14.888], [1.696, 2.114, 15.669], [0.755, 1.097, 10.216], [8.275, 4.918, 12.562], [3.457, 1.497, 5.617], [-0.114, 9.69, 21.277], [3.39, 1.916, 21.486], [1.704, 3.293, 19.572], [1.687, 8.524, 19.614], [5.229, 8.527, 19.654], [6.888, 0.444, 22.866], [5.093, 3.278, 19.626], [6.884, 9.689, 21.279], [5.071, 5.134, 15.032], [3.462, 6.072, 17.607], [-0.154, 3.169, 17.675], [5.136, 6.85, 23.297], [6.963, 4.664, 19.113], [3.388, 0.442, 22.865], [8.533, 1.934, 17.733], [6.94, 9.867, 19.146], [1.76, 7.424, 17.786], [1.637, 8.281, 21.762], [8.637, 3.034, 21.782], [8.635, 4.408, 23.251], [1.638, 1.594, 23.301], [10.116, 10.073, 15.722], [5.137, 8.28, 21.762], [-0.119, 9.785, 19.148], [1.672, 1.996, 17.737], [5.157, 1.97, 18.074], [5.03, 7.243, 18.116], [3.349, 4.642, 19.151], [3.362, 10.016, 19.214], [6.886, 5.7, 22.876], [3.386, 5.701, 22.876], [8.735, 5.621, 18.77], [8.636, 6.849, 23.297], [5.135, 9.655, 23.229], [2.701, 1.062, 13.337], [1.635, 4.408, 23.25], [5.138, 3.032, 21.782], [1.675, 0.604, 19.358], [5.182, 5.782, 19.496], [-0.027, 8.449, 17.644], [-0.114, 5.7, 22.875], [8.541, 8.617, 19.608], [3.385, 4.44, 21.297], [-0.112, 0.444, 22.865], [6.234, 8.763, 17.258], [5.126, 0.569, 19.517], [6.558, 7.337, 15.102], [-0.114, 4.442, 21.295], [5.136, 4.408, 23.25], [6.887, 4.442, 21.296], [1.672, 9.062, 15.734], [-0.113, 1.918, 21.486], [8.64, 9.653, 23.23], [1.636, 6.85, 23.295], [3.473, 3.368, 17.592], [3.387, 7.164, 21.48], [-0.114, 7.163, 21.478], [8.637, 8.279, 21.762], [6.418, 5.958, 17.272], [8.571, 3.256, 19.669], [1.639, 3.032, 21.782], [8.638, 1.592, 23.304], [6.886, 7.163, 21.479], [6.889, 1.918, 21.487], [3.495, 0.807, 17.521], [0.217, 0.493, 17.442], [-0.186, 4.45, 19.222], [5.14, 1.593, 23.304], [1.638, 9.655, 23.23], [1.354, 5.779, 18.93], [8.723, 0.551, 19.173], [3.382, 9.689, 21.277], [6.099, 9.851, 14.628], [1.352, 9.305, 12.411], [8.685, 3.146, 14.317], [6.76, 0.781, 17.637], [3.461, 8.607, 17.697], [2.333, 7.413, 13.704], [3.62, 4.729, 16.181], [6.876, 3.271, 17.657], [8.898, 1.284, 15.915], [4.49, 2.563, 12.577], [3.231, 9.974, 16.139], [9.077, 6.77, 16.678], [8.389, 7.219, 12.955], [8.354, 9.068, 15.856], [4.217, 6.089, 12.863]]}, "run_times": ["melt and quench of 2 cells with the learned potential PET-MAD, 64 runs (159 atoms): 2,457 to 6,247 s each on 4 vCPUs (AMD EPYC, Intel Xeon).", "r²SCAN relaxation, 128 runs (159 atoms): 148 to 805 s each on 16 vCPUs (AMD EPYC, Intel Xeon).", "HSE06 single point, 4 runs (159 atoms): 485 to 818 s each on 16 vCPUs (AMD EPYC, Intel Xeon)."]}